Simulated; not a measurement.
{"formula": "HgP2", "space_group": "Pna2_1", "property": "large polarons", "method": {"name": "r²SCAN, by Fröhlich's model and Feynman's solution of it, from the band masses, the Born charges and the vibrations at Γ", "program": "dft", "known_error": "In our tests on six simple semiconductors and halides, the electrons' coupling lay within 20% of the value that follows from measurements in five (listed by Devreese, arXiv:cond-mat/0004497) and was half of it in CuCl (whose measured phonon we took from memory), and holes, edges of d or f bands and compounds of Pb, Bi or Po weren't tested."}, "notes": ["Spin–orbit coupling is left out. Where the edge is made of the p, d or f levels of Hg, it can change a mass severalfold, and the other values change with the mass.", "Masses are in electron masses, at the polar phonons' energy from each band edge, and α is the Fröhlich coupling. The model leaves out short-range forces, which can trap a carrier whatever its α.", "Here k is in the reciprocal vectors of the cell that is given.", "The remaining notes are on the crystal's structure and ground state.", "The gap in r²SCAN is typically 20 to 30% too narrow, by our tests."], "caution": "Some of these results are doubtful; see the notes after them.", "structure": {"cell": {"a": 9.865, "b": 5.447, "c": 5.154}, "sites": [["Hg", "4a", 0.1585, 0.1096, 0], ["P", "4a", 0.0082, 0.7292, 0.1547], ["P", "4a", 0.1194, 0.4372, 0.3493]], "relaxed_in": "r²SCAN", "starting_structure": "a calculated one from the Open Quantum Materials Database"}, "values": {"electron_frohlich_coupling": null, "electron_polaron_binding_meV": null, "electron_polaron_mass_m_e": null, "hole_frohlich_coupling": null, "hole_polaron_binding_meV": null, "hole_polaron_mass_m_e": null, "mean_longitudinal_polar_phonon_meV": null}, "ground_state": {"method": "r²SCAN", "program": "dft", "energy_above_hull_meV_per_atom": 0, "magnetic_order": "none"}, "notes_on_the_results": {"notes": ["A polar vibration is so soft that the coupling depends on small errors in the forces. The lowest polar one lies at 42 cm⁻¹, and its kinetic energy is 87% Hg and 13% P.", "ε∞ is 11.67 and ε₀ is 15.5, and 1/ε∞ − 1/ε₀, as a mean over directions, is 0.0212. The longitudinal polar modes that screen most lie between 6 and 30 meV. One mean stands for them only roughly. Of all this, only ε∞ counts as a value.", "Electrons, at a point near k = (0.5, 0.5, 0.47): the conductivity mass is 0.20, and α uses ⟨√m⟩² = 0.20. Summed over the polar modes, α is 0.29, and with a mean phonon of 16 meV the length √(ħ/2mω) is 35.1 Å. The polaron is bound by 4.6 meV, and its mass is 0.21. None of these numbers for the electrons counts as a value, since they rest on that soft vibration, and since in r²SCAN another valley, or a flat stretch of the band, lies within 0.05 eV of their edge, and the model leaves that out.", "Holes, at Γ: the conductivity mass is 0.51, and α uses ⟨√m⟩² = 0.67. Summed over the polar modes, α is 0.54, and with a mean phonon of 16 meV the length √(ħ/2mω) is 19.1 Å. The polaron is bound by 8.5 meV, and its mass is 0.59. With the band's anisotropy, the coupling is taken to add to the polaron's mass as α = 0.82 would in a round band. By direction and band, the masses run from about 0.21 to 3.9 or more, so one mass stands for them only roughly. Another valley, 0.12 eV further from the gap, is left out. None of these numbers for the holes counts as a value, since they rest on that soft vibration.", "With so narrow a calculated gap, ε∞ and a light band's mass can be far off, and the polarons' values with them."]}, "run_times": {"this_property": ["r²SCAN DFPT Γ-point phonons, permittivity and Born charges with their ground state (12 atoms, 72 k-points, 192-point k-mesh for the field's response in a reduced basis): 5.4 min on 16 vCPUs (Intel Xeon).", "r²SCAN single point with band energies (12 atoms, 36 k-points, bands at 106 k-points): 12 s on 16 vCPUs (AMD EPYC).", "r²SCAN single point with band energies, 7 runs (12 atoms, 36 k-points): from 5 s (bands at 1 k-point) to 19 s (bands at 56 k-points) on 4 vCPUs (AMD EPYC), summing to 62 s.", "Together these used 94 vCPU-minutes."]}}